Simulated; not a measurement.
{"formula": "Ba4PdSn", "space_group": "C2/c", "property": "orbital make-up of the electronic states", "method": {"name": "r²SCAN, with Löwdin's projections of the states", "program": "our DFT code", "known_error": "In our tests on 61 crystals, our DFT code and VASP agreed within 0.05 eV on a centre and 1 point on a share nine times in ten, but another choice of orbitals often changes a share by 10 to 60% of itself, and typically moves a centre by 0.1 eV, or by 0.3 for an early metal's d and 0.7 for a metal's p."}, "notes": ["Our DFT code projects the states on free atoms' orbitals, made orthogonal by Löwdin's method, and our own script averages over energy, so counts and shares are approximate.", "A shell's centre is the mean energy of the middle 80% of its filled states, over all its element's atoms, and its marks are the means around their 10% and 90% points. Its count includes its share of the bonds, so a formally empty shell has one too.", "Energies are from the Fermi level, and states are counted down to −12 eV, or −17 for Ba 5p, Sn 5s and Sn 5p. A shell may have gaps between its marks, so its centre is a mean and needn't be a level. Weight in a distant band can pull a mark far out, and the centre too.", "Densities of states are of both spins, and are converged to about 5%, except beside narrow peaks and in dips. Those at the Fermi level are averaged over about 0.1 eV, so beside a steep edge they take in its tail.", "The rest of the states lies in shells that aren't named, such as most elements' outer s, or in no orbital, as between the atoms. Most metals' empty p shells aren't projected on, so their neighbours' counts and shares take in part of that weight.", "The empty d shell of Ba is projected on for the shares, and not for the counts.", "The d shell of Ba is wide enough to take in part of the neighbours' states, so its weight at the Fermi level can be too high.", "These states are calculated without spin–orbit coupling, which would split Ba 5p and Sn 5p."], "caution": "The crystal's structure or ground state is in some doubt; see the notes after the results.", "structure": {"cell": {"a": 10.591, "b": 15.698, "c": 7.806, "beta": 125.04}, "sites": [["Ba", "8f", 0.1209, 0.1831, 0.0953], ["Ba", "8f", 0.2181, 0.4497, 0.2812], ["Pd", "4e", 0, 0.0047, 0.25], ["Sn", "4e", 0, 0.634, 0.25]], "relaxed_in": "r²SCAN", "starting_structure": "a calculated one from the Alexandria database"}, "values": {"filled_shells": {"Ba 5p": {"electrons_per_atom": 6.0, "centre_eV": -14.48, "lower_mark_eV": -14.8, "upper_mark_eV": -14.2}, "Pd 4d": {"electrons_per_atom": 9.7, "centre_eV": -2.77, "lower_mark_eV": -3.0, "upper_mark_eV": -2.5}, "Sn 5s": {"electrons_per_atom": 1.8, "centre_eV": -6.63, "lower_mark_eV": -6.7, "upper_mark_eV": -5.9}, "Sn 5p": {"electrons_per_atom": 4.3, "centre_eV": -1.21, "lower_mark_eV": -2.3, "upper_mark_eV": -0.6}}, "states_at_the_fermi_level_per_eV_per_atom": 0.67, "mean_states_per_eV_per_atom_in_ranges_from_the_fermi_level": {"−1.5 to 0 eV": 0.71, "−0.3 to 0 eV": 0.59, "0 to 0.3 eV": 0.79, "0 to 1.5 eV": 1.21}, "shares_at_the_fermi_level_percent": {"Ba 5d": 70, "Sn 5p": 8, "Pd 4d": 1, "the rest": 20}, "states_at_the_fermi_level_per_eV_per_atom_of_its_element": {"Ba 5d": 0.71, "Pd 4d": 0.048, "Sn 5s": 0.016, "Sn 5p": 0.31}}, "ground_state": {"method": "r²SCAN", "program": "our DFT code", "energy_above_hull_meV_per_atom": 86, "magnetic_order": "ferromagnetic", "kind_of_order_is_decided_in_this_method": false}, "notes_on_the_results": {"notes": ["Within 1.5 eV of the Fermi level the density of states, per eV and atom and averaged over about 0.1 eV, is highest (1.66) at +0.90 eV. Within 1.5 eV of the Fermi level it is lowest (0.20) at −0.70 eV.", "The remaining notes are on the crystal's structure and ground state.", "The magnetic order is undecided, since a rougher run with opposed spins, which are slight within the atomic spheres, ended near or below parallel spins and wasn't followed up. DFT often gives a metal weak moments that the real one lacks, so this one's may not be real."]}, "run_times": {"this_property": ["Our DFT code, r²SCAN single point with density of states, 2 runs (12 atoms, 5×5×5 k-mesh, 10×10×10 k-mesh for the density of states, spin-polarised): 3.0 to 3.4 min each on 16 vCPUs (AMD EPYC).", "Of these, the runs added for the analysis of the shells (methods run: r²SCAN) used 49 vCPU-minutes.", "Of these, the runs added for the analysis of the Fermi level (methods run: r²SCAN) used 55 vCPU-minutes.", "A calculation may also rest on runs that weren't added for it."]}}